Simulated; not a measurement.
{"material": "amorphous Zn₄₀In₂₈Hf₁₈Ge₁₄ oxide", "family": "amorphous oxide semiconductors", "design": {"base": "Zn", "second": "Ge", "second_percent": 14, "third": "Hf", "third_percent": 18, "fourth": "In", "fourth_percent": 28}, "nominal_atomic_percent": {"Ge": 5.69, "Hf": 7.32, "In": 11.38, "O": 59.35, "Zn": 16.26}, "method": "One cell of this glass, which learned potentials quenched from the melt and DFT then relaxed. One cell's values scatter about the glass's. Springs kept the hot anions from pairing. So fast a quench leaves more disorder than a real glass has, and the composition may really crystallise or unmix. VASP then calculated the cells in r²SCAN+rVV10 at one k-point, without spin. A learned potential proposes how the ions follow a strain or a field, and directions in which it slides are pinned. That can leave one cell's modulus a fifth too high. The moduli are Voigt's averages, an upper bound. Neighbours are counted within 1.32 times the cation's usual distance to its three nearest anions, and their means are over the cations. The mean bond length averages each kind of bond's median. The formation energy is from the elements' crystals and molecules, with no correction. The electrons' responses are plain r²SCAN's. The spectrum is of independent electrons on a finer mesh, with the empty bands raised by HSE06's shift. Tauc's line is fitted where α is 30,000 to 200,000 per cm, and no gap is given where it ends well below the cells' lowest transitions. The index is at 633 nm, from ε∞ in a finite field, with that spectrum's dispersion.", "check_against_measurements": {"summary": "Against measurements on dense films and bulk glasses of oxides and oxynitrides, this method's mean error, and its root-mean-square error in a change, were: density 1% low and 5% (45 cases); Young's modulus 18% low and 21% (29 cases); index 1% high and 3% (34 cases); dielectric constant κ 3% low and 37% (76 cases); Tauc gap 13% low and 23% (31 cases, and 1 with no value). Over amorphous materials of all sorts, they were 1% high and 2% for 50 bond lengths, and 1% high and 13% for 53 coordination numbers. No formation energy or thermal conductivity was compared.", "properties": {"density": {"bar": "met", "least_change_taken_as_resolved": "12%"}, "Young's modulus": {"bar": "missed, with an error in a change of 21% (23% among films), against a bar of 11% and 64% for predicting no change", "least_change_taken_as_resolved": "26%"}, "refractive index": {"bar": "missed, with an error in a change of 4.1% among films, against a bar of 3.5% and 19% for predicting no change", "least_change_taken_as_resolved": "7%"}, "dielectric constant κ": {"bar": "missed, with an error in a change of 37% (45% among films), against a bar of 15% and 90% for predicting no change", "least_change_taken_as_resolved": "57%"}, "mean bond length": {"bar": "missed, with an error in a change of 2.7% among films, against a bar of 2% and 22% for predicting no change", "least_change_taken_as_resolved": "4%"}, "mean coordination number": {"bar": "missed, with an error in a change of 13% (15% among films), against a bar of 10% and 69% for predicting no change", "least_change_taken_as_resolved": "17%"}}}, "atoms_in_the_cell": {"Ge": 5, "Hf": 8, "In": 12, "O": 61, "Zn": 17}, "density_g_per_cm3": 6.963, "youngs_modulus_gpa": 108.598, "mean_coordination": 5.19, "mean_bond_length_angstrom": 2.067, "formation_energy_ev_per_atom": -2.171, "bulk_modulus_gpa": 110.424, "shear_modulus_gpa": 40.64, "failures": [], "structure_from_the_learned_potential": {"cubic_cell_side_angstrom": 10.805, "positions_angstrom": {"Ge": [[8.312, 10.718, 4.454], [3.174, 6.39, 1.989], [2.831, 8.046, 7.383], [3.335, 6.26, 4.98], [9.128, 5.355, 9.417]], "Hf": [[8.646, 10.747, 7.693], [7.333, 2.958, 0.496], [7.11, 3.441, 7.695], [9.897, 2.043, 2.398], [2.252, 1.001, 2.379], [0.217, 3.231, 8.227], [2.1, 0.509, 8.107], [10.58, 0.615, 10.235]], "In": [[0.193, 7.061, 3.632], [5.882, 9.195, 5.29], [0.985, 2.002, 5.272], [7.758, 8.056, 2.696], [4.775, 9.073, 1.766], [4.921, 1.774, 4.762], [5.071, 5.488, 10.239], [4.878, 1.162, 10.512], [6.196, 5.181, 4.525], [5.515, 0.542, 7.54], [8.406, 7.358, 6.4], [3.638, 3.772, 7.623]], "O": [[4.215, 6.317, 3.466], [8.172, 4.939, 0.061], [1.131, 7.712, 7.201], [7.524, 4.19, 5.813], [0.864, 10.599, 1.091], [4.301, 7.013, 0.817], [3.645, 6.814, 8.273], [9.812, 8.191, 2.147], [3.833, 1.309, 8.733], [8.196, 5.963, 8.007], [8.946, 3.609, 8.636], [9.579, 8.843, 7.346], [1.305, 7.469, 10.204], [8.286, 3.222, 2.384], [6.379, 7.074, 5.876], [0.049, 4.889, 9.584], [0.934, 2.577, 1.547], [4.408, 10.696, 5.725], [6.946, 9.687, 7.03], [1.275, 1.977, 9.65], [0.766, 8.938, 4.316], [9.409, 7.171, 10.012], [5.963, 7.319, 9.388], [1.698, 5.77, 4.643], [1.006, 10.008, 9.277], [9.892, 6.24, 5.352], [9.453, 0.293, 5.731], [0.548, 0.857, 3.535], [5.564, 4.723, 8.294], [9.282, 1.828, 0.414], [2.852, 2.023, 4.042], [3.239, 4.408, 9.786], [7.601, 6.069, 3.236], [6.672, 0.438, 4.535], [3.303, 10.189, 2.949], [7.482, 1.493, 7.35], [8.962, 0.224, 2.845], [2.755, 4.688, 1.823], [3.413, 9.545, 8.058], [3.557, 2.005, 1.114], [8.255, 8.917, 4.599], [4.29, 5.178, 5.921], [2.006, 2.337, 7.128], [5.809, 8.54, 3.37], [1.56, 10.737, 6.216], [10.316, 1.139, 8.202], [6.484, 1.174, 1.079], [3.425, 7.954, 5.648], [6.939, 8.82, 0.895], [8.932, 10.281, 9.731], [10.563, 3.38, 3.845], [5.741, 4.186, 0.895], [3.811, 9.841, 0.133], [5.4, 3.449, 3.7], [1.862, 7.491, 2.158], [10.49, 3.312, 6.347], [5.182, 2.561, 6.724], [6.456, 2.573, 9.544], [10.565, 5.612, 2.091], [6.01, 10.494, 9.437], [1.67, 4.797, 7.627]], "Zn": [[5.595, 6.514, 7.548], [2.224, 3.191, 0.103], [0.041, 9.501, 5.99], [1.043, 4.264, 2.682], [1.932, 5.853, 9.308], [10.749, 7.033, 0.739], [8.695, 5.087, 2.032], [7.624, 7.789, 10.177], [9.302, 4.224, 5.121], [7.423, 10.582, 0.124], [0.676, 5.825, 6.403], [2.675, 9.85, 4.783], [4.414, 3.528, 2.117], [10.775, 8.251, 8.854], [4.841, 8.91, 9.465], [10.713, 9.843, 2.742], [1.985, 9.144, 0.112]]}}, "structure_relaxed_by_dft": {"cubic_cell_side_angstrom": 10.782, "positions_angstrom": {"Ge": [[8.288, 10.702, 4.453], [3.175, 6.375, 1.975], [2.824, 8.024, 7.367], [3.317, 6.23, 4.971], [9.106, 5.354, 9.388]], "Hf": [[8.643, 10.728, 7.683], [7.327, 2.952, 0.481], [7.092, 3.445, 7.666], [9.865, 2.042, 2.387], [2.251, 1.001, 2.37], [0.211, 3.23, 8.223], [2.099, 0.503, 8.088], [10.579, 0.615, 10.23]], "In": [[0.189, 7.045, 3.616], [5.834, 9.167, 5.288], [0.933, 1.968, 5.276], [7.744, 8.051, 2.692], [4.782, 9.054, 1.756], [4.883, 1.768, 4.759], [5.092, 5.481, 10.215], [4.859, 1.151, 10.493], [6.172, 5.179, 4.503], [5.514, 0.553, 7.53], [8.373, 7.366, 6.377], [3.627, 3.753, 7.615]], "O": [[4.214, 6.293, 3.46], [8.137, 4.94, 0.054], [1.121, 7.692, 7.173], [7.494, 4.176, 5.784], [0.874, 10.577, 1.095], [4.312, 7.002, 0.809], [3.65, 6.799, 8.261], [9.791, 8.174, 2.133], [3.822, 1.325, 8.71], [8.189, 5.941, 7.955], [8.923, 3.596, 8.632], [9.555, 8.833, 7.336], [1.311, 7.45, 10.188], [8.257, 3.222, 2.375], [6.352, 7.054, 5.845], [0.051, 4.873, 9.584], [0.925, 2.564, 1.537], [4.38, 10.675, 5.732], [6.943, 9.649, 7.009], [1.275, 1.978, 9.633], [0.781, 8.905, 4.311], [9.395, 7.16, 9.973], [5.972, 7.305, 9.36], [1.677, 5.736, 4.618], [1.012, 9.983, 9.267], [9.858, 6.245, 5.333], [9.448, 0.308, 5.72], [0.53, 0.85, 3.519], [5.562, 4.714, 8.273], [9.262, 1.834, 0.404], [2.82, 2.021, 4.043], [3.25, 4.404, 9.761], [7.57, 6.062, 3.214], [6.64, 0.435, 4.54], [3.317, 10.179, 2.941], [7.478, 1.49, 7.336], [8.919, 0.224, 2.828], [2.747, 4.671, 1.806], [3.411, 9.525, 8.047], [3.545, 1.999, 1.115], [8.262, 8.896, 4.592], [4.264, 5.142, 5.916], [1.987, 2.335, 7.109], [5.8, 8.53, 3.37], [1.55, 10.704, 6.207], [10.317, 1.126, 8.19], [6.463, 1.182, 1.09], [3.422, 7.935, 5.628], [6.925, 8.814, 0.895], [8.929, 10.257, 9.721], [10.524, 3.364, 3.842], [5.734, 4.174, 0.893], [3.814, 9.827, 0.131], [5.379, 3.438, 3.709], [1.875, 7.494, 2.163], [10.443, 3.321, 6.347], [5.183, 2.563, 6.712], [6.439, 2.559, 9.513], [10.559, 5.59, 2.087], [6.012, 10.476, 9.417], [1.658, 4.79, 7.621]], "Zn": [[5.599, 6.505, 7.527], [2.222, 3.209, 0.112], [0.056, 9.443, 5.986], [1.063, 4.241, 2.71], [1.93, 5.841, 9.304], [10.724, 7.006, 0.729], [8.686, 5.087, 2.02], [7.625, 7.819, 10.142], [9.272, 4.232, 5.099], [7.424, 10.577, 0.141], [0.645, 5.783, 6.385], [2.663, 9.822, 4.764], [4.411, 3.512, 2.117], [10.757, 8.24, 8.84], [4.844, 8.889, 9.434], [10.688, 9.825, 2.749], [2.0, 9.112, 0.126]]}}, "run_times": ["melt and quench on the learned potential PET-MAD-S 1.6 (with VASP's single points, to correct its pressure), 6 runs (96 to 103 atoms): 2,587 to 4,317 s each on 16 vCPUs (AMD EPYC).", "r²SCAN+rVV10 relaxation in VASP, 6 runs (96 to 103 atoms): 2,236 to 7,060 s each on 16 vCPUs (AMD EPYC, Intel Xeon).", "r²SCAN response to a field in VASP, 4 runs (96 to 103 atoms): 1,160 to 2,224 s each on 16 vCPUs (AMD EPYC, Intel Xeon).", "r²SCAN+rVV10 force constants in VASP, 4 runs (96 to 103 atoms): 1,533 to 3,074 s each on 16 vCPUs (AMD EPYC, Intel Xeon).", "r²SCAN+rVV10 elastic constants in VASP, 6 runs (96 to 103 atoms): 2,515 to 10,385 s each on 16 vCPUs (AMD EPYC).", "HSE06 levels in VASP, 4 runs (96 to 103 atoms): 276 to 534 s each on 16 vCPUs (AMD EPYC, Intel Xeon).", "r²SCAN optical spectrum in VASP, 4 runs (96 to 103 atoms): 1,108 to 2,707 s each on 16 vCPUs (AMD EPYC)."]}